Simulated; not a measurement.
{"fragment": "CH3CC", "formula": "C3H3", "face": "Al₃Ti(110)", "about": "Part of a network of reactions for the thermal atomic layer deposition of Al3Ti on itself. The slab was cut from the crystal at rev-vdW-DF2's lattice (a = 3.833, c = 8.610 Å), and is 8.1 Å thick, with its lowest 57% of atoms held and Al outermost. In rev-vdW-DF2 it had the lowest surface energy of 23 endings of 9 low-index faces that aren't polar, each in its smallest cell, at chemical potentials midway between those of the film's equilibria with its two neighbouring solids. In rev-vdW-DF2's tests of this slab with Cl, CO and an adatom, a finer k-mesh than the energies' moved an energy of adsorption by up to 0.03 eV (1.9%), a wider cell (where the site was the same) by 0.007 eV (0.5%), and more held layers by 0.07 eV (4.5%), where the percentages are of those energies' mean size.", "method": "Plane-wave PAW DFT. rev-vdW-DF2 made the structures and vibrations, from starts that learned potentials proposed, and r²SCAN+rVV10, optB88-vdW and RPBE are single points on those structures. optB88-vdW is close kin to rev-vdW-DF2, so their agreement shows little, and RPBE has no dispersion, so it binds large fragments too weakly. A star marks what is adsorbed. Each fragment is alone in its cell on a clean face, where a film that grows is crowded and rough. Energies are electronic, with no zero-point energy unless they say so. The slab is Al66Ti18, with its lowest 48 atoms held, in a cell of 1.40 nm² by 25 Å, with a dipole correction. Its k-mesh is 2×2 shifted for structures and 3×3 shifted for energies, which are extrapolated from a Gaussian smearing of 0.2 eV. Each energy had a search for lower electronic states. rev-vdW-DF2's also tested for a magnet, and the other methods have spin only where it found one. Free molecules and solids were relaxed in rev-vdW-DF2 too, in cells and meshes of their own, and each method has one cutoff for them and the slab. Atoms count as bonded within 1.22 times the sum of their covalent radii plus 0.1 Å, and hollows of different stacking aren't told apart. Wavenumbers are with the slab held still, so by the reduced mass the stretch of a bond to one of its atoms is too low, by up to about half where that atom is much the lighter.", "search": "The learned potential PET-MAD relaxed 112 starts, which were made by docking it at random sites. It then tried 64 changes to the lowest. Another learned potential relaxed 144 more starts. DFT relaxed 5 of the proposed structures.", "known_errors": ["Against 9 binding energies of H, O and small molecules on Ru, Rh and Ir, derived from measurements, the mean absolute error was 0.33 eV (29% of the mean size) in rev-vdW-DF2, 0.49 (43%) in r²SCAN+rVV10, 0.33 (29%) in optB88-vdW and 0.29 (25%) in RPBE. In rev-vdW-DF2, all of them were too strong. RPBE's error is mostly that of NH₃ and two alkanes, which it binds too weakly or not at all. In rev-vdW-DF2, 7 differences between them of over 0.2 eV (0.61 on average) were 25% off, and 100% had the right sign. So rev-vdW-DF2 missed our pass mark (0.2 eV and 25%, with differences under 50% off and 85% right in sign). Trends between faces are barely tested. No measured case had a halogen, a precursor or a large ligand, or was on Mo or a compound.", "A random 75 early fragments were searched again, about three times as hard and from another seed. In rev-vdW-DF2 that found a state over 0.1 eV lower (3% of a mean formation energy) in 6 of them, by at most 0.8 eV. The larger ones among them had had about 50 to 65 starts on PET-MAD, where later ones have 112."], "formation_energy_eV": {"reaction": "3 CH4(g) → CH3CC* + 4.5 H2(g)", "rev-vdW-DF2": 3.46, "r²SCAN+rVV10": 3.92, "optB88-vdW": 3.41, "RPBE": 4.5, "range": "1.09 eV, 29% of their mean size (0.51 eV without RPBE)", "signs": "agree"}, "in_rev-vdW-DF2": {"bonded": "C to 3 Al and 1 Ti; C to 2 Al and 1 Ti", "bonds_to_the_slab_Å": {"C1–Al(s)": [2.05, 2.09, 2.33], "C1–Ti(s)": [2.08], "C2–Al(s)": [2.02, 2.19], "C2–Ti(s)": [2.4]}, "own_bonds_Å": {"C1–C2": 1.44, "C2–C3": 1.52, "C3–H4": 1.1, "C3–H5": 1.1, "C3–H6": 1.11}, "bader_charge_e": -2.81, "bader_charges_e": {"C1": -1.67, "C2": -1.15, "C3": 0.03, "H4": -0.02, "H5": 0.01, "H6": -0.01}, "work_function_eV": {"clean": 4.3, "with_it": 4.13}, "d_band_centre_of_the_bonded_atoms_when_clean_eV": 1.23, "largest_move_of_a_slab_atom_Å": 0.33, "wavenumbers_cm-1": "134 161 172 248 308 357 433 537 870 972 1035 1165 1344 1408 1421 2870 2942 2971", "poses_and_their_eV_above_it_on_the_structures_mesh": [["C to 2 Al and 1 Ti; C to 2 Al", -0.03], ["C to 3 Al and 1 Ti; C to 2 Al and 1 Ti", 0.0], ["C to 2 Al and 1 Ti; C to 1 Al and 1 Ti", 0.15], ["C to 2 Al and 1 Ti (×2)", 0.18], ["C to 2 Al and 1 Ti; C to 1 Al and 1 Ti", 0.18]], "structure_Å": "C1 0.00 0.00 0.26; C2 0.98 0.87 0.87; C3 1.56 0.51 2.23; H4 2.35 1.20 2.57; H5 0.77 0.51 2.99; H6 2.00 -0.50 2.20; Ti(s) 1.34 -0.03 -1.33; Al(s) -1.47 0.05 -1.16; Al(s) -0.05 -2.08 0.14; Al(s) -0.25 2.32 0.20; Al(s) 2.56 2.06 -0.06"}, "run_times": ["a search for a fragment's poses with the learned potential PET-MAD (90 atoms): 830 s on 16 vCPUs (Intel Xeon).", "relaxations with a learned potential, and not DFT (90 atoms): 22 s on one shared H100.", "rev-vdW-DF2 relaxation of a slab, 6 runs (84 to 90 atoms): 22 to 244 s each on 16 vCPUs (AMD EPYC, Intel Xeon).", "rev-vdW-DF2 single point on a slab, with a search for lower electronic states, 4 runs (84 to 90 atoms): 16 to 228 s each on 16 vCPUs (AMD EPYC).", "r²SCAN+rVV10 single point on a slab, with a search for lower electronic states, 2 runs (84 to 90 atoms): 87 to 104 s each on 16 vCPUs (AMD EPYC).", "optB88-vdW single point on a slab, with a search for lower electronic states, 2 runs (84 to 90 atoms): 23 to 32 s each on 16 vCPUs (AMD EPYC).", "RPBE single point on a slab, with a search for lower electronic states, 2 runs (84 to 90 atoms): 21 to 36 s each on 16 vCPUs (AMD EPYC).", "rev-vdW-DF2 force constants of an adsorbate by finite differences in the DFT code (90 atoms): 450 s on 16 vCPUs (AMD EPYC)."]}